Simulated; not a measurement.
{"formula": "SrCe2S4", "space_group": "I-42d", "property": "magnetic ground state among collinear orders", "method": {"name": "r²SCAN", "program": "dft", "known_error": "On compounds of Ce, Yb and the actinides in our tests, it told rightly whether a magnet has a net moment or is an antiferromagnet in 29 of 41, and gave moments to 30 of 43 that have no magnetic order. Its competing phases and elements may have used any of our builds. Put on one zero, their energies agreed within 0.13 meV per atom in nine of ten, but about one magnetic run in fifty ended in another state."}, "notes": ["The moments are spins alone, and a site's is that within a sphere whose radius is about 0.4 of its atom's shortest bond.", "r²SCAN leaves the 4f electron of trivalent Ce at the Fermi level, which can make an insulator a metal. A partly filled 4f shell has several states in r²SCAN, and a calculation can end in one that is up to 0.1 eV per atom above the lowest.", "The moment on Ce is the spin alone, without the orbital moment, which opposes the spin and is usually larger."], "caution": "Some of these results are doubtful; see the notes after them.", "values": {"magnetic_order": "antiferromagnetic", "kind_of_order_is_decided_in_this_method": false, "net_moment_μB_per_formula_unit": 0.0, "site_moments_μB": {"Ce": [1.0, -1.0]}, "list_of_orders": [{"order": "the ground state's order (spins opposed in 1/4 of the Ce–Ce pairs at 4.09 Å, half at 4.89 Å and 3/4 at 6.00 Å)", "energy_meV_per_magnetic_atom": -29}, {"order": "spins opposed in half of the Ce–Ce pairs at 4.09 Å, all at 4.89 Å and half at 6.00 Å", "energy_meV_per_magnetic_atom": -29}, {"order": "spins opposed in half of the Ce–Ce pairs at 4.09 Å, half at 4.89 Å and half at 6.00 Å", "energy_meV_per_magnetic_atom": -29}, {"order": "spins opposed in 3/4 of the Ce–Ce pairs at 4.09 Å, half at 4.89 Å and 1/4 at 6.00 Å", "energy_meV_per_magnetic_atom": -29}, {"order": "spins opposed in all of the Ce–Ce pairs at 4.09 Å, none at 4.89 Å and all at 6.00 Å", "energy_meV_per_magnetic_atom": -28}, {"order": "parallel spins", "energy_meV_per_magnetic_atom": 0}]}, "structure": {"cell": {"a": 8.765, "c": 8.717}, "sites": [["Sr", "4a", 0, 0, 0], ["Ce", "8d", 0.3727, 0.25, 0.125], ["S", "16e", 0.0739, 0.1746, 0.3092]], "relaxed_in": "r²SCAN", "starting_structure": "a calculated one from the Materials Project"}, "ground_state": {"method": "r²SCAN", "program": "dft", "energy_above_hull_meV_per_atom": 0}, "notes_on_the_results": {"notes": ["By their coarse meshes of k-points, the list's energies can be several meV off.", "The magnetic order is undecided, since the states that were compared may fill their orbitals differently. The values are for the one that ends lowest. Spins are opposed in 1/4 of the Ce–Ce pairs at 4.10 Å and in half at 4.86 Å. The pairs that S bridges at over 140° are Ce–S–Ce at 5.97 Å (160°), 3/4 opposed.", "This is the lowest state found from nine collinear starts. The list's distances and energies, per Ce, are from rougher runs with fewer k-points, on the structure relaxed from parallel spins. With the two compared states relaxed and with the full k-points, this state lies 31 meV per Ce below parallel spins. The list leaves out further states, from −7.7 up.", "In our runs on such 4f spins, the parallel order and the best opposed one mostly lie within a few meV, so a difference this large probably comes from another filling of the 4f orbitals. So the order is in doubt.", "Beside the open 4f shell of trivalent Ce, the gap in r²SCAN usually opens at the 4f levels, and one of this size was typically a third of HSE06's in our tests."]}}